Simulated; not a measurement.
{"title": "HF breaking the Si–O back bond of (*O)₂SiF₂, with H₂O as the proton's relay, on amorphous SiO₂ with 4.1 F per nm², at site 2", "sort": "cleavage of a back bond", "process": "chemical etching, by neutral molecules or atoms in a vacuum, with no ions, light or solvent", "equation": "(*O)₂SiF₂ + HF(g) + H₂O(g) → (*O)SiF₃ + *OH + H₂O(g)", "notation": "A star marks an atom that is bound to the rest of the solid, a dot a dangling bond, and (g) one molecule or atom in the gas.", "surface": "amorphous SiO₂ with 4.1 F per nm². The values are those of this slab's site 2 alone, and a glass's other sites can differ widely, even with the same formula.", "molecules": ["HF, hydrogen fluoride", "H₂O, water"], "series": [{"series": "A molecule breaks one of a surface atom's bonds (the etchant: HF; the surface: amorphous SiO₂ with 4.1 F per nm²; the site: 2; the bond: to *O (a back bond); the atom's end groups: F₂; the atom's bonds to the solid: 2)", "what_changes": "the proton's relay", "here": "H₂O"}, {"series": "A molecule breaks one of a surface atom's bonds (the etchant: HF; the proton's relay: H₂O; the atom's end groups: F₂; the atom's bonds to the solid: 2; the kind of bond: one to the solid)", "what_changes": "the surface and its site", "here": "amorphous SiO₂ with 4.1 F per nm²; site 2; (*O)₂SiF₂; bond to *O (a back bond)"}, {"series": "A molecule breaks one of a surface atom's bonds (the etchant: HF; the proton's relay: H₂O; the surface: amorphous SiO₂ with 4.1 F per nm²; the site: 2; the atom's end groups at first: F₂; the kind of bond: one to the solid; the earlier steps' gas: HF)", "what_changes": "the number of earlier steps on that atom", "here": "0, (*O)₂SiF₂, bond to *O (a back bond)"}], "method": {"slab": "The slab was cut from a glass that the learned potential PET-MAD-S 1.6 quenched from the melt, and that r²SCAN+rVV10 relaxed to zero stress. Its lower part is held, and the cut bonds there are capped with H or OH. That potential chose which silanols to condense, and annealed the top, and r²SCAN+rVV10 then chose among several forms. F took the place of every silanol's OH, and one Si bears two. For this record DFT relaxed all but the 34 held atoms of the slab's 95 (Si₂₉H₆O₅₄F₆), in a periodic cell of 12.05 by 12.04 Å at 91° (1.45 nm²) that is 25 Å high. The cell's sides and the held atoms' places were set beforehand, with our DFT code, another plane-wave PAW code.", "dft": "Plane-wave PAW DFT in VASP 6.6.1, with a cutoff of 500 eV, the Γ point alone, Gaussian smearing of 0.01 eV and a dipole correction. Each gas is one molecule in a box, at the same cutoff. The PAW datasets are VASP's F_GW_new, H_GW, O_GW_new and Si, whose projectors are applied in real space on slabs. Structures were converged on r²SCAN+rVV10's own forces, to 0.03 eV/Å unless a doubt says otherwise, by our optimiser, in which a learned potential only chooses the next point. Each energy is then a single point from a fresh start, with its total moment held at a whole number. Where a closed shell on a slab had orbitals that polarise easily, or a narrow gap, a start with opposed moments was tried too, and a triplet if that won, if the gap was narrow or, in r²SCAN+rVV10, if one atom had filled and empty levels close together. A molecule with a small gap was tried at other total moments. Other methods began from r²SCAN+rVV10's moments, and on a slab kept an open shell's total. The lowest state is given, and that search can miss a lower one. The values in HSE06-D3(BJ), rev-vdW-DF2 and RPBE are such single points on r²SCAN+rVV10's structures, and not those methods' own minima or saddles. RPBE has no dispersion term, so can put a state that dispersion binds, as it does a large adsorbed molecule, far too high. Short launches in RPBE start each run, seed its spins, and print the charges of r²SCAN+rVV10's orbitals, which they then hold still. Their energies and forces, of which VASP can warn, aren't used. HSE06's exact exchange is on VASP's coarser grid (PRECFOCK = Fast), which by an estimate puts about 1% of such cases off by 0.02 to 0.05 eV, or over 10% of a small value.", "search": "Paths were searched with the potential PET-MAD (PET-MAD-S 1.6, learned from r²SCAN without spin), with D3(BJ) added. From 2 choices of reacting atoms it relaxed 178 poses with the bonds half made, tried to climb from 26 of them to saddles, and drove the bonds from 16 other starts, and found 42 paths, repeats included. 4 of the lowest paths were then tried in DFT. The record gives one that runs downhill from the gas if there is one, and otherwise the lowest, preferring those without side reactions. Each saddle has a negative curvature in DFT, and was followed down on both sides. A lower path, or another reaction altogether, may exist. Any barrier between the gas and the path's start wasn't searched for in DFT. Beside those counts, a second search from 36 new starts, with another learned potential, offered DFT two further paths. The lowest product was also sought by a second search, from new starts. Adsorbed forms were then sought again, by 236 relaxations on PET-MAD, this time also keeping those in which a proton passes to a base. DFT relaxed none of the new forms.", "clusters": "A value “on a cluster” is the slab's in HSE06-D3(BJ), plus the named method's less HSE06-D3(BJ)'s on H7F3O3Si2, which is cut from each structure around the reacting atoms, with H on its 4 cut bonds. A gas is its own cluster. Those runs are PySCF's, all-electron and scalar-relativistic (X2C), with density fitting and no counterpoise correction. The functionals are in x2c-TZVPPall with added diffuse functions, and the VV10 and rVV10 terms are evaluated on densities that were converged without them. CCSD(T) is on restricted Hartree–Fock orbitals in x2c-TZVPPall, with a frozen core, and without the empty natural orbitals that MP2 and HSE06 hardly fill. MP2 adds those orbitals and the step to x2c-QZVPPall with diffuse functions, without extrapolating. Whatever the cluster leaves out, such as most of a molecule's binding by dispersion, stays the hybrid's. As a test of the cut, the change from r²SCAN+rVV10 to HSE06-D3(BJ) in the barrier differs by 0.17 eV between cluster and slab, or 41% of that value. In six steps of deposition, ωB97M-V's values on a cluster lay a mean 0.07 eV (6%) from its values on the whole slab in our DFT code, mostly binding more, and 0.19 eV (25%) for one adsorption.", "zero_point_terms": "They are harmonic, from the vibrations of 11 atoms at and around the reacting bonds, with all the others held. DFT's are from central differences of 0.03 Å, which soften the turning of an X–H, so that a free H₂'s or HF's reads up to about 200i cm⁻¹. "}, "known_errors": ["Where 17 saddles from the same search were set against experiments, mostly for small molecules on silicon and metals, r²SCAN+rVV10's energy from the gas was off by 0.38 eV on average (70% of their mean size), and too low in 16. Against seven measured activation energies of eliminations from silanes, halodisilanes and germanes in the gas, r²SCAN+rVV10 with zero-point terms was off by 0.18 eV on average (8%), and missed our mark on the changes between like reactions (0.28 eV off, or about 100% of their mean size). On those molecules ωB97M-V (7%) and CCSD(T) (5%) met our marks. The highest step of one atom's removal didn't predict the measured activation energies of eight whole etches of Si and SiO₂, and missed our mark. Three of those, all by halogens or their atoms, had a stage for which no path to a stable product was found, and the other five were off by 0.8 eV on average (about 80%). These checks, and any counts of repeated searches, are from calculations in our DFT code, another code. The quickest 26 of 28 steps that were searched afresh in both codes had the same sort of outcome, though in one a search found only a part of the path. Their r²SCAN+rVV10 barriers and other energies differed by a mean 0.018 eV (under 2%), and by at most 0.05 eV but for two reaction energies (0.13 and 0.28 eV), whose searches probably found different products. The other 2 weren't compared.", "In a random 44 steps with a whole barrier, a harder search from another seed moved that by a mean 0.04 eV (3%), and lowered no highest saddle by over 0.05 eV, but in two it found only a barrier 0.3 or 0.5 eV (5 or 48%) higher. Of eight with a partial or stray path, it lowered one by 1.05 eV (75% of those barriers' mean). Of 11 with no barrier, it gave a saddle in one. ", "Energies are electronic ones, extrapolated to no smearing, with no zero-point, thermal or entropy terms and no spin–orbit coupling. They hold for this slab and coverage, and the slab's size wasn't varied for this case.", "A lower adsorbed form may still lie nearby. "], "reacting_bonds": {"mechanism_searched": "The reacting Si atom gains F, and the O atom from which it parts gains H. The proton goes by way of H₂O, which takes it and gives up one of its own.", "site_and_mechanism": "by a relay", "bonds_to_form": ["Si72–F96", "O98–H97", "O70–H99"], "bonds_to_break": ["F96–H97", "O98–H99", "Si72–O70"]}, "outcome": "Two saddles were found on the path. The step's largest rise is from the adsorbed complex to the products apart.", "values": [{"quantity": "barrier", "definition": "The energy of saddle 2 less that of the adsorbed complex. It's the path's largest rise from a minimum to a later saddle. The path itself starts 0.21 eV above the latter, and no barrier between those two was calculated. Each method takes its own largest such value, among the sound states that it calculated, so in CCSD(T) on a cluster, HSE06-D3(BJ), RPBE and ωB97M-V on a cluster it's from the adsorbed complex to saddle 1.", "eV": {"r²SCAN+rVV10": 0.4, "CCSD(T) on a cluster": 0.49, "HSE06-D3(BJ)": 0.42, "rev-vdW-DF2": 0.38, "RPBE": 0.35, "ωB97M-V on a cluster": 0.37}, "agreement": "The slab's 3 methods with dispersion span 0.04 eV, or 10% of r²SCAN+rVV10's value.", "zero_point_term_to_add_eV": {"r²SCAN+rVV10": 0.01}}, {"quantity": "saddle's energy from the gas", "definition": "The energy of saddle 2 less that of the reactants apart. It's negative where the saddle lies below the gas's level. Each method takes its own largest such value, among the sound states that it calculated, so in CCSD(T) on a cluster, HSE06-D3(BJ) and RPBE it's from the reactants apart to saddle 1.", "eV": {"r²SCAN+rVV10": -0.75, "CCSD(T) on a cluster": -0.36, "HSE06-D3(BJ)": -0.51, "rev-vdW-DF2": -0.6, "RPBE": 0.33, "ωB97M-V on a cluster": -0.52}, "agreement": "The slab's 3 methods with dispersion agree on the sign, and span 0.24 eV, or 32% of r²SCAN+rVV10's value. RPBE, without dispersion, has the opposite sign to r²SCAN+rVV10.", "zero_point_term_to_add_eV": {"r²SCAN+rVV10": 0.18}}, {"quantity": "reverse barrier", "definition": "The energy of saddle 2 less that of the path's end. It's the largest such rise on the way back from the path's end. Each method takes its own largest such value, among the sound states that it calculated, so in CCSD(T) on a cluster, HSE06-D3(BJ), RPBE and ωB97M-V on a cluster it's from the path's end to saddle 1.", "eV": {"r²SCAN+rVV10": 0.28, "CCSD(T) on a cluster": 0.48, "HSE06-D3(BJ)": 0.37, "rev-vdW-DF2": 0.28, "RPBE": 0.62, "ωB97M-V on a cluster": 0.38}, "agreement": "The slab's 3 methods with dispersion span 0.09 eV, or 32% of r²SCAN+rVV10's value.", "zero_point_term_to_add_eV": {"r²SCAN+rVV10": -0.02}}, {"quantity": "largest rise", "definition": "Each method's own largest rise from one state to a later one, between the reactants and the products, among the states that it calculated. In r²SCAN+rVV10 it's from the adsorbed complex to the products apart.", "eV": {"r²SCAN+rVV10": 0.76, "CCSD(T) on a cluster": 0.54, "HSE06-D3(BJ)": 0.62, "rev-vdW-DF2": 0.67, "RPBE": 0.35, "ωB97M-V on a cluster": 0.55}, "agreement": "The slab's 3 methods with dispersion span 0.14 eV, or 18% of r²SCAN+rVV10's value.", "zero_point_term_to_add_eV": {"r²SCAN+rVV10": -0.08}}, {"quantity": "adsorption energy", "definition": "The energy of the adsorbed complex less that of the reactants apart. It's negative where the gas binds, before it reacts. Only places near the reacting sites were searched.", "eV": {"r²SCAN+rVV10": -1.15, "CCSD(T) on a cluster": -0.85, "HSE06-D3(BJ)": -0.93, "rev-vdW-DF2": -0.98, "RPBE": -0.02, "ωB97M-V on a cluster": -0.89}, "agreement": "The slab's 3 methods with dispersion agree on the sign, and span 0.22 eV, or 19% of r²SCAN+rVV10's value.", "zero_point_term_to_add_eV": {"r²SCAN+rVV10": 0.17}}, {"quantity": "reaction energy", "definition": "The energy of the products apart less that of the reactants apart. It's negative where the step releases energy. The surface after was relaxed from this path's end, and may not be in its lowest form.", "eV": {"r²SCAN+rVV10": -0.39, "CCSD(T) on a cluster": -0.31, "HSE06-D3(BJ)": -0.3, "rev-vdW-DF2": -0.3, "RPBE": -0.1, "ωB97M-V on a cluster": -0.34}, "agreement": "The slab's 3 methods with dispersion agree on the sign, and span 0.09 eV, or 23% of r²SCAN+rVV10's value. RPBE, without dispersion, has the same sign as r²SCAN+rVV10.", "zero_point_term_to_add_eV": {"r²SCAN+rVV10": 0.09}}, {"quantity": "reaction energy before anything leaves", "definition": "The energy of the path's end less that of the reactants apart.", "eV": {"r²SCAN+rVV10": -1.03, "CCSD(T) on a cluster": -0.84, "HSE06-D3(BJ)": -0.88, "rev-vdW-DF2": -0.88, "RPBE": -0.29, "ωB97M-V on a cluster": -0.89}, "agreement": "The slab's 3 methods with dispersion agree on the sign, and span 0.15 eV, or 15% of r²SCAN+rVV10's value. RPBE, without dispersion, has the same sign as r²SCAN+rVV10.", "zero_point_term_to_add_eV": {"r²SCAN+rVV10": 0.2}}, {"quantity": "desorption energy of what leaves", "definition": "The energy of the products apart less that of the path's end. It includes the surface's relaxation afterwards, and no barrier to it was searched for.", "eV": {"r²SCAN+rVV10": 0.64, "CCSD(T) on a cluster": 0.53, "HSE06-D3(BJ)": 0.58, "rev-vdW-DF2": 0.58, "RPBE": 0.19, "ωB97M-V on a cluster": 0.55}, "agreement": "The slab's 3 methods with dispersion agree on the sign, and span 0.06 eV, or 9% of r²SCAN+rVV10's value. RPBE, without dispersion, has the same sign as r²SCAN+rVV10.", "zero_point_term_to_add_eV": {"r²SCAN+rVV10": -0.11}}], "rate_constants": {"about": "log₁₀ of rates in s⁻¹ over one saddle at one site, by harmonic transition-state theory. Each takes its method's energies, and r²SCAN+rVV10's quantum vibrations of the atoms that the zero-point terms cover, with those under 50 cm⁻¹ raised to that. The spread is that of the methods with dispersion. It isn't the whole error, since tunnelling, other paths, anharmonic motion and the other atoms' entropy are left out. None is given where a barrier is too low for the theory, or from a molecule that the method binds by under 3kT. They haven't been checked against measurements, and aren't rates of growth or etching.", "tables": [{"of": "From the adsorbed complex over saddle 2. The molecule can desorb instead, so this doesn't rank gases by how readily they react. The products lie above this saddle, so the whole step can be far slower. In CCSD(T) on a cluster another of the path's rises is larger, so there the step can be slower than this.", "rates": [{"celsius": 25, "log10_per_second": {"r²SCAN+rVV10": 4.3, "CCSD(T) on a cluster": 3.5, "HSE06-D3(BJ)": 4.3, "rev-vdW-DF2": 4.7, "RPBE": null, "ωB97M-V on a cluster": 4.9}, "spread_in_decades": 1.4}, {"celsius": 250, "log10_per_second": {"r²SCAN+rVV10": 7.0, "CCSD(T) on a cluster": 6.5, "HSE06-D3(BJ)": 7.0, "rev-vdW-DF2": 7.2, "RPBE": null, "ωB97M-V on a cluster": 7.3}, "spread_in_decades": 0.8}, {"celsius": 600, "log10_per_second": {"r²SCAN+rVV10": 8.3, "CCSD(T) on a cluster": 8.0, "HSE06-D3(BJ)": 8.3, "rev-vdW-DF2": 8.5, "RPBE": null, "ωB97M-V on a cluster": 8.5}, "spread_in_decades": 0.5}]}, {"of": "Backwards from the path's end over saddle 2. The molecule can desorb instead, so this doesn't rank gases by how readily they react. In CCSD(T) on a cluster another of the path's rises is larger, so there the step can be slower than this.", "rates": [{"celsius": 25, "log10_per_second": {"r²SCAN+rVV10": 7.1, "CCSD(T) on a cluster": 4.3, "HSE06-D3(BJ)": 5.8, "rev-vdW-DF2": 7.0, "RPBE": null, "ωB97M-V on a cluster": 5.6}, "spread_in_decades": 2.8}, {"celsius": 250, "log10_per_second": {"r²SCAN+rVV10": 8.7, "CCSD(T) on a cluster": 7.1, "HSE06-D3(BJ)": 8.0, "rev-vdW-DF2": 8.7, "RPBE": null, "ωB97M-V on a cluster": 7.9}, "spread_in_decades": 1.6}, {"celsius": 600, "log10_per_second": {"r²SCAN+rVV10": 9.6, "CCSD(T) on a cluster": 8.6, "HSE06-D3(BJ)": 9.1, "rev-vdW-DF2": 9.6, "RPBE": null, "ωB97M-V on a cluster": 9.1}, "spread_in_decades": 1.0}]}]}, "notes": ["A separate search over sites and conformers found no product of this equation alone that lies more than 0.05 eV below this path's."], "states": {"about": "All of these are r²SCAN+rVV10's, unless a key names another method. An atom's number is its place in the cell, and a bonded neighbour is any atom within about 1.3 times the sum of the covalent radii, which at a saddle can be a mere contact. Energies count from the surface before the step, with any arriving gas far away. An imaginary wavenumber is from DFT's curvature along a direction that the optimiser's model gave, so its size is roughly a lower limit. Stiff vibrations are the harmonic ones above 1300 cm⁻¹, of the atoms around the reacting bonds alone. A slab's gap and edges are those of the whole thin slab at its k-points, surface states and underside included, so they aren't the material's own. Where a molecule has no bound empty level, its LUMO is a state of its box. The dipole is the whole cell's, and is positive where its positive end is on top. Bader's charges are from VASP's smooth valence density, in basins that critic2 found, and in tests lay up to 0.23 e from those of our DFT code (about 6% of Si's, and 10% of H's). ", "in_order": [{"state": "the surface before the step", "is": "a minimum", "lengths_Å": {"Si72–O70": 1.61}, "bonded_neighbours_Å": {"O70": "Si79 1.61, Si72 1.61", "Si72": "F92 1.56, F93 1.58, O60 1.60, O70 1.61"}, "bader_charges_e": {"O70": -1.61, "Si72": 3.27}, "gap_eV": {"r²SCAN+rVV10": 6.49, "HSE06-D3(BJ)": 7.63}, "band_edges_from_the_vacuum_eV": {"r²SCAN+rVV10": {"highest_filled": -8.84, "lowest_empty": -2.35}, "HSE06-D3(BJ)": {"highest_filled": -9.82, "lowest_empty": -2.19}}, "dipole_e_Å": -0.9, "angles_deg": {"Si72–O70–Si79": 128}}, {"state": "the first arriving gas", "is": "a molecule of HF", "lengths_Å": {"F96–H97": 0.92}, "stiff_vibrations_per_cm": [4055], "bonded_neighbours_Å": {"F96": "H97 0.92", "H97": "F96 0.92"}, "bader_charges_e": {"F96": -0.77, "H97": 0.77}, "homo_lumo_gap_eV": {"r²SCAN+rVV10": 9.72, "HSE06-D3(BJ)": 10.73}}, {"state": "the second arriving gas", "is": "a molecule of H₂O", "lengths_Å": {"O98–H99": 0.96}, "stiff_vibrations_per_cm": [1629, 3778, 3882], "bonded_neighbours_Å": {"O98": "H99 0.96, H100 0.96", "H99": "O98 0.96"}, "bader_charges_e": {"O98": -1.25, "H99": 0.62}, "homo_lumo_gap_eV": {"r²SCAN+rVV10": 7.19, "HSE06-D3(BJ)": 7.95}}, {"state": "the adsorbed complex", "is": "a minimum off the path, the lowest that was found with the gas whole, which may lie at another site", "energy_eV": -1.15, "lengths_Å": {"O98–H97": 1.55, "F96–H97": 0.97, "O98–H99": 0.97, "F96–Si24": 2.94, "H100–O38": 2.18}, "stiff_vibrations_per_cm": [1630, 3018, 3680, 3781], "bonded_neighbours_Å": {"Si24": "O28 1.61, O25 1.62, O9 1.63, O35 1.63", "O38": "Si34 1.64, Si45 1.65", "F96": "H97 0.97", "H97": "F96 0.97", "O98": "H99 0.97, H100 0.97", "H99": "O98 0.97", "H100": "O98 0.97"}, "bader_charges_e": {"Si24": 3.26, "O38": -1.63, "F96": -0.86, "H97": 0.81, "O98": -1.27, "H99": 0.65, "H100": 0.66, "sum over the atoms from the gas": -0.02}, "gap_eV": {"r²SCAN+rVV10": 6.45, "HSE06-D3(BJ)": 7.61}, "dipole_e_Å": -0.86}, {"state": "the path's start", "is": "a minimum", "energy_eV": -0.94, "lengths_Å": {"Si72–F96": 2.47, "O98–H97": 1.48, "O70–H99": 2.57, "F96–H97": 0.99, "O98–H99": 0.97, "Si72–O70": 1.62}}, {"state": "saddle 1", "is": "a saddle", "energy_eV": -0.77, "lengths_Å": {"Si72–F96": 1.76, "O98–H97": 1.03, "O70–H99": 1.61, "F96–H97": 1.48, "O98–H99": 1.01, "Si72–O70": 1.71}, "angles_deg": {"H97–F96–Si72": 124, "O70–Si72–F96": 85, "F96–H97–O98": 147, "H99–O98–H97": 96, "O98–H99–O70": 148, "Si72–O70–H99": 120}, "imaginary_wavenumber_per_cm": 207, "stiff_vibrations_per_cm": [1570, 1652, 2730, 3024, 3295], "bonded_neighbours_Å": {"O70": "Si79 1.61, Si72 1.71", "Si72": "F92 1.59, F93 1.66, F96 1.76, O60 1.65, O70 1.71", "F96": "Si72 1.76", "H97": "O98 1.03", "O98": "H100 0.99, H99 1.01, H97 1.03", "H99": "O98 1.01"}, "bader_charges_e": {"O70": -1.6, "Si72": 3.29, "F96": -0.84, "H97": 0.73, "O98": -1.34, "H99": 0.72}, "gap_eV": {"r²SCAN+rVV10": 6.45, "HSE06-D3(BJ)": 7.61}, "dipole_e_Å": -0.86}, {"state": "intermediate 1", "is": "a minimum", "energy_eV": -0.8, "lengths_Å": {"Si72–F96": 1.69, "O98–H97": 0.98, "O70–H99": 1.34, "F96–H97": 1.95, "O98–H99": 1.1, "Si72–O70": 1.75}}, {"state": "saddle 2", "is": "a saddle", "energy_eV": -0.75, "lengths_Å": {"Si72–F96": 1.65, "O98–H97": 0.97, "O70–H99": 1.11, "F96–H97": 2.18, "O98–H99": 1.32, "Si72–O70": 1.87}, "angles_deg": {"H97–F96–Si72": 132, "O70–Si72–F96": 81, "F96–H97–O98": 109, "H99–O98–H97": 104, "O98–H99–O70": 177, "Si72–O70–H99": 115}, "stiff_vibrations_per_cm": [1483, 1640, 1663, 3551, 3715], "bonded_neighbours_Å": {"O70": "H99 1.11, Si79 1.64, Si72 1.87", "Si72": "F92 1.60, F93 1.64, F96 1.65, O60 1.64, O70 1.87", "F96": "Si72 1.65", "H97": "O98 0.97", "O98": "H97 0.97, H100 0.98", "H99": "O70 1.11"}, "bader_charges_e": {"O70": -1.56, "Si72": 3.29, "F96": -0.85, "H97": 0.7, "O98": -1.3, "H99": 0.69}, "gap_eV": {"r²SCAN+rVV10": 6.47, "HSE06-D3(BJ)": 7.62}, "dipole_e_Å": -0.89}, {"state": "the path's end", "is": "a minimum", "energy_eV": -1.03, "lengths_Å": {"Si72–F96": 1.57, "O98–H97": 0.96, "O70–H99": 1.01, "F96–H97": 2.74, "O98–H99": 1.58, "Si72–O70": 2.71}, "stiff_vibrations_per_cm": [1640, 2959, 3679, 3811], "bonded_neighbours_Å": {"O70": "H99 1.01, Si79 1.59", "Si72": "F93 1.56, F92 1.57, F96 1.57, O60 1.61", "F96": "Si72 1.57", "H97": "O98 0.96", "O98": "H97 0.96, H100 0.97", "H99": "O70 1.01"}, "bader_charges_e": {"O70": -1.53, "Si72": 3.28, "F96": -0.84, "H97": 0.67, "O98": -1.26, "H99": 0.71}, "gap_eV": {"r²SCAN+rVV10": 6.32, "HSE06-D3(BJ)": 7.47}, "dipole_e_Å": -0.93}, {"state": "the surface after the step", "is": "a minimum", "lengths_Å": {"Si72–F96": 1.57, "O70–H99": 0.96, "Si72–O70": 2.88}, "stiff_vibrations_per_cm": [3815], "bonded_neighbours_Å": {"O70": "H99 0.96, Si79 1.61", "Si72": "F93 1.56, F92 1.57, F96 1.57, O60 1.61", "F96": "Si72 1.57", "H99": "O70 0.96"}, "bader_charges_e": {"O70": -1.48, "Si72": 3.28, "F96": -0.84, "H99": 0.7}, "gap_eV": {"r²SCAN+rVV10": 6.49, "HSE06-D3(BJ)": 7.63}, "band_edges_from_the_vacuum_eV": {"r²SCAN+rVV10": {"highest_filled": -8.74, "lowest_empty": -2.25}, "HSE06-D3(BJ)": {"highest_filled": -9.72, "lowest_empty": -2.09}}, "dipole_e_Å": -0.81}, {"state": "the leaving gas", "is": "a molecule of H₂O", "lengths_Å": {"O98–H97": 0.96}, "stiff_vibrations_per_cm": [1636, 3781, 3885], "bonded_neighbours_Å": {"H97": "O98 0.96", "O98": "H100 0.96, H97 0.96"}, "bader_charges_e": {"H97": 0.62, "O98": -1.24}, "homo_lumo_gap_eV": {"r²SCAN+rVV10": 7.19, "HSE06-D3(BJ)": 7.95}}]}, "structures": {"about": "Positions in Å of the reacting groups and the atoms that hold them, with the vacuum along +z. The minima and saddles are r²SCAN+rVV10's. The slab is periodic in its plane, so two bonded atoms may be printed a cell apart.", "the path's start": "O60 8.05 5.91 13.05; O70 9.82 6.51 15.08; Si72 8.55 5.65 14.55; Si79 11.40 6.36 14.91; F92 7.39 5.54 15.59; F93 9.20 4.18 14.50; F96 7.75 7.97 14.79; H97 8.43 8.51 15.25; O98 9.48 9.36 15.87; H99 10.31 8.87 15.99; H100 9.69 10.06 15.23", "saddle 1": "O60 8.00 5.92 13.05; O70 9.86 6.79 15.10; Si72 8.43 5.98 14.65; Si79 11.40 6.35 14.94; F92 7.42 5.46 15.76; F93 9.27 4.55 14.57; F96 7.67 7.57 14.80; H97 8.39 8.79 15.22; O98 9.28 9.21 15.53; H99 9.83 8.37 15.43; H100 9.58 9.93 14.91", "saddle 2": "O60 7.99 5.93 13.03; O70 9.73 6.86 14.99; Si72 8.16 5.90 14.66; Si79 11.31 6.42 14.90; F92 6.94 5.11 15.32; F93 9.17 4.62 14.80; F96 7.50 7.34 15.11; H97 8.39 9.28 15.54; O98 9.35 9.18 15.62; H99 9.57 7.93 15.25; H100 9.73 9.86 15.04", "the path's end": "O60 7.81 5.92 13.05; O70 9.71 7.19 14.71; Si72 7.38 5.81 14.60; Si79 11.19 6.59 14.82; F92 5.98 5.10 14.69; F93 8.41 4.92 15.37; F96 7.15 7.19 15.31; H97 8.38 9.51 16.09; O98 9.33 9.38 16.01; H99 9.53 8.01 15.25; H100 9.60 10.04 15.34"}, "notes_on_the_results": {"doubts": ["This is one patch of 1.5 nm² of one glass, whose sites differ from each other and from other patches'. It has strained small rings, and hollows about 5 Å deep. Its highest filled level lies at its back."]}, "run_times": ["search for the lowest product with the learned potential PET-MAD and D3(BJ), 2 runs (97 to 100 atoms): 392 to 598 s each on 16 vCPUs (AMD EPYC).", "search for the step's paths with the learned potential PET-MAD and D3(BJ) (100 atoms): 3,713 s on 16 vCPUs (AMD EPYC).", "starts for a second search with the learned potential PET-MAD and D3(BJ) (100 atoms): 386 s on 8 vCPUs (AMD EPYC).", "searches for saddles and their ends with a learned potential, and not DFT (100 atoms): 51 s on one shared H100.", "single points on a second search's paths with the learned potential PET-MAD and D3(BJ) (100 atoms): 113 s on 4 vCPUs (AMD EPYC).", "first guesses at the step's saddles with the learned potential PET-MAD and D3(BJ) (97 atoms): 327 s on 16 vCPUs (AMD EPYC).", "relaxations with a learned potential, and not DFT (97 atoms): 46 s on one shared H100.", "checks of the proposed structures with the learned potential PET-MAD and D3(BJ) (97 atoms): 14 s on 8 vCPUs (Intel Xeon).", "search for adsorbed complexes with the learned potential PET-MAD and D3(BJ), 2 runs (100 atoms): 539 to 769 s each on 16 vCPUs (AMD EPYC).", "single points of a molecule or a capped cluster in HSE06-D3(BJ), ωB97M-V, r²SCAN+rVV10, in a triple-zeta basis, in PySCF, 9 runs (2 to 15 atoms): 10 to 161 s each on 8 vCPUs (AMD EPYC).", "CCSD(T) of a molecule or a capped cluster in a triple-zeta basis, with MP2 in a quadruple-zeta one, in PySCF, 4 runs (2 to 10 atoms): 6 to 128 s each on 8 vCPUs (AMD EPYC).", "CCSD(T) of a molecule or a capped cluster in a triple-zeta basis, with MP2 in a quadruple-zeta one, in PySCF, 5 runs (12 to 15 atoms): 142 to 402 s each on 16 vCPUs (AMD EPYC, Intel Xeon)."]}